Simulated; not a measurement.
{"formula": "CaPu2Br6", "space_group": "C2/m", "property": "band gap", "method": {"name": "HSE06, without phonons or spin–orbit coupling", "program": "dft", "known_error": "We have no test on such magnets, and in our tests on four magnetic dioxides of actinides HSE06 missed the measured gap by 0.3 eV on average."}, "notes": ["The least direct gap is taken within one spin.", "Spin–orbit coupling, which is left out, splits the 5f bands of plutonium, and may change this gap markedly.", "HSE06's band edges were sought on its k-mesh, at points where the ground state's bands lie at or near their edges, and where its own levels pointed to a narrower gap. So a place that symmetry doesn't fix is usually taken from those bands, and is only rough.", "HSE06 with spin–orbit coupling isn't set up here for magnets.", "Coordinates of k are in the reciprocal axes of the conventional cell.", "The remaining notes are on the crystal's structure and ground state.", "A partly filled 5f shell has several states in r²SCAN, and a calculation can end in one that is up to 0.1 eV per atom above the lowest, with another gap and another ranking of the magnetic orders. In our tests, r²SCAN put plutonium's dihalides, Pu₂Cl₅ and Pu₂Br₅ 50 to 150 meV per atom below mixtures of the metal and the trihalide. That is doubtful, since a study of the phase diagram of Pu and PuCl₃ found no lower chloride (Los Alamos report LADC-5728).", "r²SCAN puts the filled 5f levels of plutonium too high and the empty ones too low, so the real gap may be much wider than r²SCAN's, as it was by 1.5 to 2 eV in our tests of three dioxides.", "r²SCAN+rVV10 can choose the wrong magnetic order, or give one to a crystal that really has none."], "caution": "The crystal's structure or ground state is in some doubt; see the notes after the results.", "values": {"band_gap_eV": 1.22, "gap_type": "indirect, but nearly direct", "valence_top_at": "near k = (0.33, 0.2, −0.17)", "conduction_bottom_at": "Γ", "least_direct_gap_eV": 1.25, "least_direct_gap_at": "Γ", "band_gap_with_spin_orbit_eV": null}, "structure": {"cell": {"a": 17.324, "b": 4.303, "c": 7.735, "beta": 89.36}, "sites": [["Ca", "2a", 0, 0, 0], ["Pu", "4i", 0.3047, 0, 0.7261], ["Br", "4i", 0.1663, 0, -0.0047], ["Br", "4i", 0.1558, 0, 0.526], ["Br", "4i", 0.4831, 0, 0.7537]], "relaxed_in": "r²SCAN+rVV10", "starting_structure": "a calculated one from the Alexandria database"}, "ground_state": {"method": "r²SCAN+rVV10", "program": "dft", "energy_above_hull_meV_per_atom": 12, "band_gap_eV": 0.16, "band_gap_with_spin_orbit_eV": 0.0, "magnetic_order": "ferromagnetic", "kind_of_order_is_decided_in_this_method": false}, "notes_on_the_results": {"notes": ["Both edges belong to the majority spin.", "The remaining notes are on the crystal's structure and ground state.", "The crystal's relaxation moved far from the starting structure.", "The crystal's strongest bonds, judged by their lengths, formed layers before its relaxation, and now form a three-dimensional network.", "The ground state's moments on plutonium are the spins alone, without the orbital moments that spin–orbit coupling brings. The real moments on plutonium, and their order, may be quite different, or they may vanish.", "The magnetic order is undecided, since the lowest states are too close to rank with confidence.", "The gap depends on the order: in r²SCAN+rVV10 and on the same k-points, another state, with opposed spins and no net moment, has a gap that is 0.05 eV wider."]}, "run_times": {"this_property": ["HSE06 single point with band energies, 2 runs (9 atoms, 30 k-points, bands at 6 k-points, spin-polarised): 7.4 to 7.8 min each on 16 vCPUs (Intel Xeon).", "PBEsol+U single point, 2 runs (9 atoms, 10 k-points, spin-polarised): 18 to 21 s each on 4 vCPUs (Intel Xeon).", "PBEsol+U search for the lowest filling of the orbitals (9 atoms, 10 k-points, spin-polarised, light settings): 35 s on 4 vCPUs (Intel Xeon).", "Together these used 4.1 vCPU-hours."]}}